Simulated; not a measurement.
{"formula": "PdSbSe", "space_group": "P2_13", "property": "surface energy and work function", "of": {"face": "(1 1 0)", "termination": "Se, with Pd2SbSe at 1.06 Å beneath it as cut"}, "method": {"name": "r²SCAN on a slab", "program": "dft", "known_error": "In our r²SCAN tests, work functions were 0.2 eV too low on average and up to 0.7 (37 faces of 16 crystals), and five elements' mean surface energies within 21% of measurement; compounds' are untested."}, "notes": ["The surface stress is rough: in our test on one face of a metal, it went from 0.8 to 1.9 N/m with the mesh and the thickness.", "The cut parts a slightly buckled plane of atoms, and a face that ends in the whole plane can have very different values.", "The cut breaks 10.4 Pd–Se (2.66 Å) and 3.5 Pd–Sb (2.66 Å) bonds per nm², for the two new faces together.", "The slab is bare and stoichiometric. A learned potential (PET-OMat) chose its cut and starting positions, from which r²SCAN relaxed it. A reconstruction may have been missed, and no other thickness was tried.", "The values leave out spin–orbit coupling."], "structure": {"cell": {"a": 6.389}, "sites": [["Pd", "4a", 0.2515, 0.2515, 0.2515], ["Sb", "4a", 0.6283, 0.6283, 0.6283], ["Se", "4a", 0.8675, 0.8675, 0.8675]], "relaxed_in": "r²SCAN", "starting_structure": "a measured one from the Crystallography Open Database", "slab": {"atoms": 36, "thickness_A": 13.6, "surface_cell": {"a": 6.39, "b": 9.04, "gamma": 90.0}}}, "values": {"surface_energy_J_per_m2": 0.72, "work_function_eV": 5.08, "tensile_surface_stress_averaged_over_directions_N_per_m": 0.7, "outer_atoms_move_out_from_slab_middle_A": {"Se": -0.04}}, "ground_state": {"method": "r²SCAN", "program": "dft", "energy_above_hull_meV_per_atom": 0, "magnetic_order": "none"}, "notes_on_the_results": {"notes": ["Another cut of this face gives 0.79 J/m²."]}, "run_times": {"this_property": ["The learned potential PET-OMat, first guess at the structure, which DFT may not use (12 atoms): 10 s on 4 vCPUs (Intel Xeon).", "The learned potential PET-OMat, screening and relaxations of candidate slabs, 3 runs (at most 112 atoms): from 48 s (1 face) to 2.8 min (8 faces) on 16 vCPUs (Intel Xeon), summing to 4.6 min.", "r²SCAN relaxation in a fixed cell (24 atoms, 36 k-points, cell with vacuum, 5 steps): 2.1 min on 4 vCPUs (AMD EPYC).", "r²SCAN relaxation in a fixed cell, 3 runs (cell with vacuum): from 1.9 min (36 atoms, 24 k-points, 6 steps) to 2.6 min (36 atoms, 24 k-points, 7 steps) on 16 vCPUs (Intel Xeon), summing to 7.0 min.", "r²SCAN single point, 2 runs: 56 s (12 atoms, 891 k-points) and 3.4 min (24 atoms, 81 k-points, cell with vacuum) on 4 vCPUs.", "r²SCAN single point, 5 runs: from 51 s (12 atoms, 828 k-points) to 2.8 min (48 atoms, 36 k-points, cell with vacuum) on 16 vCPUs (Intel Xeon), summing to 7.6 min.", "Together these used 5.6 vCPU-hours.", "These runs were for 4 cuts of its faces together."]}}